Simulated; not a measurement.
{"formula": "CaCuV2O7", "space_group": "P2/c", "property": "refractive index and optical absorption", "method": {"name": "r²SCAN by independent particles, moved to HSE06's gap, without excitons, local fields, phonons or spin–orbit coupling", "program": "dft", "known_error": "We have no test on magnets, and in our tests on 54 other crystals with direct gaps over 1.2 eV, it missed the refractive index measured below the gap by 3% on average."}, "notes": ["The onsets share the error of HSE06's gap. In our tests on nine magnetic oxides of copper, HSE06's gap was always wider than the measured one, by 1.4 eV on average.", "Coordinates of k are in the reciprocal axes of the conventional cell.", "The remaining notes are on the crystal's structure and ground state.", "r²SCAN can choose the wrong magnetic order, or give one to a crystal that really has none."], "caution": "Some of these results are doubtful; see the notes after them.", "values": {"refractive_index_at_long_wavelengths": 1.96, "electronic_permittivity": 3.86, "refractive_index_at_589_nm": 2.02, "refractive_index_at_589_nm_by_polarisation": {"along a": 1.87, "along b": 2.08, "along c": 2.1}, "birefringence_at_long_wavelengths": 0.208, "birefringence_at_589_nm": 0.239, "abbe_number": 25, "onset_of_direct_absorption_at_1_per_μm_eV": 3.69, "onset_above_band_gap_eV": 0.07, "onset_of_direct_absorption_at_10_per_μm_eV": 4.74, "direct_absorption_at_589_nm_per_μm": 0, "efficiency_of_an_ideal_solar_cell_0.5_μm_thick_by_direct_absorption_percent": 0.5}, "structure": {"cell": {"a": 10.088, "b": 8.84, "c": 10.163, "beta": 91.43}, "sites": [["Ca", "2e", 0, 0.0657, 0.25], ["Ca", "4g", 0.3212, 0.445, 0.9326], ["Cu", "2e", 0, 0.4436, 0.25], ["Cu", "4g", 0.3063, 0.0648, 0.9097], ["V", "4g", 0.023, 0.2958, 0.5413], ["V", "4g", 0.3352, 0.203, 0.2117], ["V", "4g", 0.3362, 0.2527, 0.6171], ["O", "2f", 0.5, 0.1451, 0.25], ["O", "4g", 0.0071, 0.1244, 0.5988], ["O", "4g", 0.0193, 0.2867, 0.123], ["O", "4g", 0.0784, 0.4185, 0.8766], ["O", "4g", 0.1915, 0.3564, 0.5596], ["O", "4g", 0.2309, 0.0742, 0.2832], ["O", "4g", 0.3094, 0.3741, 0.2694], ["O", "4g", 0.3083, 0.2153, 0.0445], ["O", "4g", 0.3272, 0.2264, 0.7842], ["O", "4g", 0.3492, 0.0909, 0.5335], ["O", "4g", 0.4519, 0.3781, 0.5756]], "relaxed_in": "r²SCAN", "starting_structure": "a measured one from the Crystallography Open Database"}, "ground_state": {"method": "r²SCAN", "program": "dft", "energy_above_hull_meV_per_atom": 3, "magnetic_order": "antiferromagnetic", "kind_of_order_is_decided_in_this_method": false}, "notes_on_the_results": {"notes": ["Every transition is moved up by 2.10 eV, which makes the least direct gap 3.68 eV, as in HSE06. The band gap in HSE06 is 3.62 eV, and without phonons nothing is absorbed between the two.", "The transition across r²SCAN's least direct gap, at the zone-boundary point k = (0, 0, 0.5), is forbidden or nearly so: its Kane energy 2|p|²/m is under 0.01 eV. The first transition at that point whose mean Kane energy is 1 eV or more lies 2.57 eV higher.", "Some polarisation reaches 1 per μm at 3.68 eV, and at 3.76 eV all of them do, a spread of 0.08 eV. The first polarisation lies at 15° from c and the last nearly perpendicular to the bc plane, 82° apart.", "Up to 11 eV, the mean ε₂, smoothed, has peaks of 0.55 at 3.8 eV, 5.0 at 7.0 eV, 4.9 at 8.1 eV and 4.2 at 10.3 eV.", "The shift exceeds the gap that it corrects, so the strength of the absorption near the edge is uncertain. Where that absorption is strong, the index is uncertain too, even at long wavelengths. In a magnet one shift for all transitions is crude, and those within an ion's own shell, which colour many such crystals, are missing.", "The remaining notes are on the crystal's structure and ground state.", "The magnetic order is undecided, since the lowest states are too close to rank with confidence.", "The gap depends on the order: in r²SCAN and on the same k-points, another state, with a net moment of 0.3 μB per formula unit, has a gap that is 0.07 eV narrower.", "Without a U, the gap in r²SCAN of a compound with moments on an open d shell can be several times too narrow."]}, "run_times": {"this_property": ["HSE06 single point with band energies (66 atoms, 4 k-points, bands at 5 k-points, spin-polarised): 3.1 min on 32 vCPUs (AMD EPYC).", "r²SCAN single point with independent-particle optics, 2 runs (66 atoms, 48 k-points, spin-polarised): 12 min (1 k-point for the optics, 182 empty bands) and 69 min (284 empty bands) on 16 vCPUs (AMD EPYC).", "Together these used 23 vCPU-hours."]}}